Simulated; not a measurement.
{"formula": "Cu3Sn", "space_group": "Fm-3m", "property": "plasma frequency and Fermi velocity", "method": {"name": "r²SCAN", "program": "The DFT code and BoltzTraP2 26.3.1", "known_error": "In our tests on 28 metals, its plasma frequencies missed the measured ones by 13% in the median and were mostly too high, most of all in the magnets Fe and FeSn, at 1.7 and 2.6 times the measured."}, "notes": ["BoltzTraP2 interpolated the bands from 120 irreducible k-points. The sums over the Fermi surface are at 300 K, without spin–orbit coupling. The plasma frequency is Drude's, unscreened. All electrons are taken to have one mean free path λ, which isn't calculated. Correlations that make electrons heavier are left out.", "The remaining notes are on the crystal's structure and ground state.", "r²SCAN puts grey tin, the reference for Sn, about 0.1 eV per atom too far below white tin, the metal (against the real difference in Mehl et al., arXiv:2010.07168). So a metal's formation energy can be about 0.1 eV too high for each Sn atom, as our fit to measured intermetallics also finds, with a wide scatter. That changes its energy above the hull only where elemental Sn is a competing phase."], "caution": "The crystal's structure or ground state is in some doubt; see the notes after the results.", "values": {"plasma_frequency_eV": 7.9, "rms_fermi_velocity_1e5_m_per_s": 12.7, "resistivity_times_mean_free_path_1e-16_ohm_m2": 10.1}, "structure": {"cell": {"a": 6.082}, "sites": [["Cu", "4a", 0, 0, 0], ["Cu", "8c", 0.25, 0.25, 0.25], ["Sn", "4b", 0.5, 0.5, 0.5]], "relaxed_in": "r²SCAN", "starting_structure": "a calculated one from the Materials Project"}, "ground_state": {"method": "r²SCAN", "program": "dft", "energy_above_hull_meV_per_atom": 89, "magnetic_order": "none"}, "notes_on_the_results": {"notes": ["The remaining notes are on the crystal's structure and ground state.", "Another structure of this formula, one from the Materials Project in space group P6_3/mmc, lies 62 meV per atom below the crystal."]}, "run_times": {"this_property": ["r²SCAN single point with band energies, 3 runs (4 atoms, 9×9×9 k-mesh): from 4 s (bands at 56 k-points) to 7 s (bands at 320 k-points) on 4 vCPUs (AMD EPYC), summing to 16 s.", "BoltzTraP2, band interpolation and Boltzmann transport, 2 runs (4 atoms, 3 bands): 6 s (56 irreducible k-points) and 7 s (120 irreducible k-points) on 4 vCPUs (Intel Xeon).", "Together these used 1.9 vCPU-minutes."]}}